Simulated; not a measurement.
{"formula": "TaRh2Au", "space_group": "P4/mmm", "property": "plasma frequency and Fermi velocity", "method": {"name": "r²SCAN", "program": "The DFT code and BoltzTraP2 26.3.1", "known_error": "In our tests on 28 metals, its plasma frequencies missed the measured ones by 13% in the median and were mostly too high, most of all in the magnets Fe and FeSn, at 1.7 and 2.6 times the measured."}, "notes": ["BoltzTraP2 interpolated the bands from 308 irreducible k-points. The sums over the Fermi surface are at 300 K, without spin–orbit coupling. The plasma frequency is Drude's, unscreened. All electrons are taken to have one mean free path λ, which isn't calculated. Correlations that make electrons heavier are left out."], "structure": {"cell": {"a": 4.056, "c": 3.71}, "sites": [["Ta", "1a", 0, 0, 0], ["Rh", "2e", 0, 0.5, 0.5], ["Au", "1c", 0.5, 0.5, 0]], "relaxed_in": "r²SCAN", "starting_structure": "a calculated one from the Alexandria database"}, "values": {"plasma_frequency_eV": 2.76, "rms_fermi_velocity_1e5_m_per_s": 6.21, "resistivity_times_mean_free_path_1e-16_ohm_m2": 46.6, "lowest_plasma_frequency_eV": 2.3, "highest_plasma_frequency_eV": 2.96, "resistivity_times_mean_free_path_along_best_axis_1e-16_ohm_m2": 41.7, "resistivity_times_mean_free_path_along_worst_axis_1e-16_ohm_m2": 60.8}, "ground_state": {"method": "r²SCAN", "program": "dft", "energy_above_hull_meV_per_atom": 36, "magnetic_order": "none"}, "notes_on_the_results": {"notes": ["The plasma frequency is 2.96 eV in the ab plane and 2.30 along c, with a root mean square of 2.76. On their own k-mesh, these sums have 0.12 states per eV and atom at the Fermi level.", "The resistivity times λ is 41.7 × 10⁻¹⁶ Ω m² in the ab plane and 60.8 along c, with a harmonic mean of 46.6."]}, "run_times": {"this_property": ["r²SCAN single point with band energies, 3 runs (4 atoms, 686 k-points): from 8 s (bands at 125 k-points) to 14 s (bands at 320 k-points) on 4 vCPUs (AMD EPYC), summing to 34 s.", "BoltzTraP2, band interpolation and Boltzmann transport, 2 runs (4 atoms, 7 bands): 9 s (308 irreducible k-points) and 12 s (125 irreducible k-points) on 4 vCPUs.", "Together these used 3.7 vCPU-minutes."]}}